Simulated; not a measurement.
{"formula": "Mn3Fe(PO4)4", "space_group": "Pm", "property": "electronic permittivity and Born charges", "method": {"name": "HSE06 perturbation theory, with the ions held, on the structure from r²SCAN+U (U = 1.7 eV on Mn and 2.5 eV on Fe), in its magnetic order", "program": "dft", "known_error": "In our tests of HSE06 on 15 magnetic insulators, beside four in which it gave no value or didn't finish, the electronic permittivity was typically 6% from the measured one, and no crystal's mean error was much over 10%, except in two compounds of Eu, whose values were 20 and 51% too high."}, "notes": ["The indices and the reflectance, at normal incidence, hold well below the gap and above the vibrations, and the polarisability is by Clausius and Mossotti's relation. A single permittivity is a mean over directions, and the single index and the reflectance follow from the mean electronic permittivity. The principal indices are listed lowest first, and the birefringence is their spread.", "Tensors have x along a and y in the plane of a and b, and a Born tensor is that of the atom at its site's listed position, with a row for each direction of the field. An element's sites are numbered in the structure's order.", "The structure's stability wasn't tested in HSE06.", "The remaining notes are on the crystal's structure and ground state.", "In our tests on oxides, the gap in r²SCAN with a U missed measured ones by 0.5 eV on average, and was about as often too wide as too narrow.", "r²SCAN+U can choose the wrong magnetic order, or give one to a crystal that really has none."], "caution": "Some of these results are doubtful; see the notes after them.", "values": {"electronic_permittivity": 3.56, "refractive_index": 1.89, "principal_refractive_indices": [1.81, 1.908, 1.941], "birefringence": 0.131, "reflectance_below_the_gap": 0.094, "electronic_polarisability_Å3_per_formula_unit": 30.3, "electronic_permittivity_tensor": [[3.29, 0, 0.07], [0, 3.64, 0], [0.07, 0, 3.76]], "born_charges_e": [{"site": "Mn1", "mean": 3.61, "tensor": [[3.14, 0, -0.27], [0, 3.93, 0], [-0.65, 0, 3.76]]}, {"site": "Mn2", "mean": 3.65, "tensor": [[3.25, 0, 0.24], [0, 3.85, 0], [0.68, 0, 3.84]]}, {"site": "Mn3", "mean": 3.58, "tensor": [[3.19, 0, 0.39], [0, 3.87, 0], [0.64, 0, 3.68]]}, {"site": "Fe", "mean": 3.76, "tensor": [[3.45, 0, -0.22], [0, 3.93, 0], [-0.56, 0, 3.9]]}, {"site": "P1", "mean": 4.22, "tensor": [[3.68, 0, 0.63], [0, 4.18, 0], [-1.04, 0, 4.79]]}, {"site": "P2", "mean": 4.16, "tensor": [[3.7, 0, -0.61], [0, 4.12, 0], [1.02, 0, 4.65]]}, {"site": "P3", "mean": 4.21, "tensor": [[3.8, 0, -0.42], [0, 4.18, 0], [0.96, 0, 4.65]]}, {"site": "P4", "mean": 4.04, "tensor": [[3.72, 0, 0.64], [0, 3.57, 0], [-0.62, 0, 4.85]]}, {"site": "O1", "mean": -1.81, "tensor": [[-2.5, 0, -0.77], [0, -1.01, 0], [-1.47, 0, -1.92]]}, {"site": "O2", "mean": -1.8, "tensor": [[-2.46, 0, 0.76], [0, -1.0, 0], [1.46, 0, -1.96]]}, {"site": "O3", "mean": -2.06, "tensor": [[-1.19, 0, -0.57], [0, -1.1, 0], [-0.25, 0, -3.89]]}, {"site": "O4", "mean": -2.01, "tensor": [[-1.23, 0, 0.55], [0, -1.04, 0], [0.28, 0, -3.75]]}, {"site": "O5", "mean": -2.03, "tensor": [[-1.18, 0, 0.24], [0, -1.17, 0], [0.25, 0, -3.74]]}, {"site": "O6", "mean": -1.95, "tensor": [[-1.23, 0, -0.6], [0, -0.97, 0], [-0.31, 0, -3.64]]}, {"site": "O7", "mean": -1.88, "tensor": [[-2.68, 0, 0.91], [0, -1.06, 0], [1.13, 0, -1.91]]}, {"site": "O8", "mean": -1.82, "tensor": [[-2.56, 0, -0.85], [0, -1.0, 0], [-1.46, 0, -1.91]]}, {"site": "O9", "mean": -2.01, "tensor": [[-1.58, 0.01, 0.41], [0, -3.05, -0.68], [0.24, -0.33, -1.38]]}, {"site": "O10", "mean": -2.0, "tensor": [[-1.68, 0.06, -0.5], [0.25, -2.85, -0.48], [-0.34, -0.33, -1.47]]}, {"site": "O11", "mean": -1.99, "tensor": [[-1.57, -0.03, -0.45], [-0.02, -2.99, -0.67], [-0.23, -0.37, -1.41]]}, {"site": "O12", "mean": -1.94, "tensor": [[-1.63, -0.03, 0.51], [-0.02, -2.74, -0.64], [0.31, -0.35, -1.45]]}]}, "structure": {"cell": {"a": 4.802, "b": 5.904, "c": 9.708, "beta": 90.39}, "sites": [["Mn", "1a", 0, 0, 0], ["Mn", "1a", 0.3394, 0, 0.4976], ["Mn", "1b", 0.498, 0.5, 0.9293], ["Fe", "1b", 0.859, 0.5, 0.4364], ["P", "1a", 0.5169, 0, 0.8113], ["P", "1a", 0.8141, 0, 0.3116], ["P", "1b", 0.023, 0.5, 0.1168], ["P", "1b", 0.3145, 0.5, 0.6214], ["O", "1a", 0.1303, 0, 0.3362], ["O", "1a", 0.2027, 0, 0.8361], ["O", "1a", 0.5646, 0, 0.6556], ["O", "1a", 0.7671, 0, 0.1558], ["O", "1b", 0.0745, 0.5, 0.2711], ["O", "1b", 0.2557, 0.5, 0.7755], ["O", "1b", 0.6242, 0.5, 0.5967], ["O", "1b", 0.7079, 0.5, 0.0912], ["O", "2c", 0.1678, 0.2964, 0.0462], ["O", "2c", 0.1628, 0.2987, 0.548], ["O", "2c", 0.6649, 0.2034, 0.8805], ["O", "2c", 0.6707, 0.2046, 0.3821]], "relaxed_in": "r²SCAN+U (U = 1.7 eV on Mn and 2.5 eV on Fe)", "starting_structure": "a calculated one from the Alexandria database"}, "ground_state": {"method": "r²SCAN+U", "program": "dft", "energy_above_hull_meV_per_atom": 14, "magnetic_order": "ferrimagnetic", "kind_of_order_is_decided_in_this_method": false}, "notes_on_the_results": {"notes": ["Where the gap without exact exchange is narrow or closed, as it is here, HSE06's electronic permittivity can be far off.", "The remaining notes are on the crystal's structure and ground state.", "The magnetic order is undecided, since the lowest states are too close to rank with confidence."]}, "run_times": {"this_property": ["HSE06 single point (24 atoms, 36 k-points, spin-polarised): 12 min on 16 vCPUs (Intel Xeon).", "HSE06 DFPT permittivity and Born charges with their ground state (24 atoms, 36 k-points, further k-points of its own for the field's response, spin-polarised): 10 min on 32 vCPUs (Intel Xeon).", "Together these used 8.8 vCPU-hours."]}}